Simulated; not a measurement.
{"formula": "Ca2CoNi3As4", "space_group": "P-4m2", "property": "relaxed structure and formation energy", "method": {"name": "r²SCAN", "program": "dft", "known_error": "On magnetic metals in our tests, it missed measured formation enthalpies by 0.08 eV per atom and volumes by 2% on average. Its competing phases and elements may have used any of our builds. Put on one zero, their energies agreed within 0.13 meV per atom in nine of ten, but about one magnetic run in fifty ended in another state."}, "notes": ["A learned potential took the relaxation's first steps, and DFT finished it. No distortion of lower symmetry was looked for, except any that an order of spins or orbitals brings, so the crystal may be unstable against one.", "The hull is built from a list of measured and predicted phases of these elements, in the same method. Most of those were relaxed by a learned potential and then loosely by DFT, which in a few left the potential's cell as it was.", "In our tests the cohesive energies of 22 transition metals missed by 0.4 eV per atom on average, and a compound carries its elements' errors in proportion.", "The states at the Fermi level are averaged over about 0.1 eV.", "A label such as Ni1 counts that element's sites, in the structure's order.", "Our list of phases has no other structure of this formula, so none was compared.", "r²SCAN puts the magnetic metals Cr, Fe and Co too low in energy beside many of their compounds, so one that has been made can seem unstable, most of all where that element is among its competing phases. In our tests, the formation energies of CoSb, Co₂P, Zr₂Co, HfCo₂, FeGe, FeSi and Cr₃Si lay about 0.1 to 0.2 eV per atom above measured ones, but those of Pt's alloys with Cr or Fe (CrPt₃, FePt, FePt₃ and Fe₃Pt) lay about as far below.", "r²SCAN can give a metal moments that are too large, or that the real one lacks, and can choose the wrong order."], "caution": "Some of these results are doubtful; see the notes after them.", "structure": {"cell": {"a": 4.104, "c": 9.62}, "sites": [["Ca", "2g", 0, 0.5, 0.2495], ["Co", "1a", 0, 0, 0], ["Ni", "1b", 0.5, 0.5, 0], ["Ni", "2g", 0, 0.5, 0.6218], ["As", "1c", 0.5, 0.5, 0.5], ["As", "1d", 0, 0, 0.5], ["As", "2g", 0, 0.5, 0.8676]], "relaxed_in": "r²SCAN", "before_relaxation": {"source": "a calculated one from the Alexandria database", "space_group": "P-4m2", "cell": {"a": 4.132, "c": 9.701}, "sites": [["Ca", "2g", 0, 0.5, 0.2481], ["Co", "1a", 0, 0, 0], ["Ni", "1b", 0.5, 0.5, 0], ["Ni", "2g", 0, 0.5, 0.6251], ["As", "1c", 0.5, 0.5, 0.5], ["As", "1d", 0, 0, 0.5], ["As", "2g", 0, 0.5, 0.869]]}}, "values": {"formation_energy_eV_per_atom": -0.682, "energy_above_hull_meV_per_atom": 12, "cohesive_energy_eV_per_atom": 4.12, "band_gap_eV": 0.0, "states_at_fermi_level_per_eV_per_atom": 0.43, "unenhanced_sommerfeld_coefficient_mJ_per_K2_per_mol_of_atoms": 1.01, "density_g_per_cm3": 6.3, "volume_Å3_per_atom": 16.2, "magnetic_order": "ferromagnetic", "kind_of_order_is_decided_in_this_method": false, "net_moment_μB_per_formula_unit": 1.92, "dimensions_of_bonding": 3, "is_polar": false, "nearest_neighbours_Å": {"Ni–As": 2.36, "Co–As": 2.42, "Ca–As": 3.11}, "neighbours": {"Ca": "8 As (4 at 3.11 and 4 at 3.16 Å), 6 Ni (4 at 3.15 and 2 at 3.16 Å) and 2 Co at 3.16 Å [1 more As at 3.67 Å]", "Co": "4 As at 2.42 Å and 4 Ni at 2.90 Å [CoAs₄ tetrahedron, angles 106 to 116°]", "Ni1": "4 As at 2.42 Å and 4 Co at 2.90 Å [NiAs₄ tetrahedron, angles 106 to 116°]", "Ni2": "5 As at 2.36 Å [distorted NiAs₅ square pyramid]", "As1 and As2": "4 Ni at 2.36 Å and 4 Ca at 3.16 Å", "As3": "3 Ni (1 at 2.36 and 2 at 2.42 Å), 2 Co at 2.42 Å and 4 Ca at 3.11 Å"}, "shortest_distances_of_other_pairs_Å": {"Ni–Ni": 3.73}, "lowest_mixture_of_other_formulas": [{"formula": "CaNi2As2", "space_group": "I4/mmm", "share_of_atoms": 0.75, "formation_energy_eV_per_atom": -0.726, "structure_is_from": "the Materials Project"}, {"formula": "CaAs", "space_group": "P-62m", "share_of_atoms": 0.1, "formation_energy_eV_per_atom": -1.288, "structure_is_from": "the Materials Project"}, {"formula": "CoAs2", "space_group": "P2_1/c", "share_of_atoms": 0.075, "formation_energy_eV_per_atom": -0.277, "structure_is_from": "the Materials Project"}, {"formula": "Co", "share_of_atoms": 0.075}], "energy_above_that_mixture_meV_per_atom": 12}, "notes_on_the_results": {"notes": ["Through its 8 As, Ca shares faces with 4 Ca and 5 Ni, edges with 4 Ca, 2 Co and 2 Ni, and corners with 4 Ca, 4 Co and 8 Ni. Through its 4 As, Co shares edges with 4 Ca and 4 Ni, and corners with 8 Ca, 4 Co (Co–As–Co 116°) and 4 Ni. Through its 4 As, Ni1 shares edges with 4 Ca and 4 Co, and corners with 8 Ca and 8 Ni (Ni–As–Ni 116 to 122°). Through its 5 As, Ni2 shares faces with 5 Ca, edges with 4 Ni, and corners with 4 Ca, 2 Co and 6 Ni (Ni–As–Ni 121 to 122°).", "The formation energy is relative to fcc Ca, ferromagnetic fcc Co (lower in r²SCAN than its usual form), ferromagnetic fcc Ni and black As (not its usual form).", "The magnetic order is undecided, since the lowest states are too close to rank with confidence."]}, "run_times": {"relaxation_and_ground_state": ["The learned potential PET-OMat, first guess at the structure, which DFT may not use (10 atoms): 8 s on 4 vCPUs (Intel Xeon).", "r²SCAN single point, 10 runs: from 13 s (10 atoms, 196 k-points, light settings) to 61 s (20 atoms, 98 k-points, spin-polarised, light settings) on 4 vCPUs (AMD EPYC), summing to 5.4 min.", "r²SCAN single point, 6 runs (spin-polarised): from 19 s (10 atoms, 576 k-points) to 60 s (40 atoms, 64 k-points, light settings) on 16 vCPUs (AMD EPYC), summing to 3.6 min.", "r²SCAN relaxation, 2 runs (spin-polarised): 19 s (10 atoms, 256 k-points, 5 steps) and 45 s (20 atoms, 147 k-points, 4 steps) on 16 vCPUs (AMD EPYC).", "r²SCAN single point with band energies (10 atoms, 576 k-points, bands at 148 k-points, spin-polarised): 30 s on 16 vCPUs (AMD EPYC).", "Together these used 1.8 vCPU-hours."]}}